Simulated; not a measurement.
{"formula": "RbCoNbS3", "space_group": "P2_1/m", "property": "relaxed structure and formation energy", "method": {"name": "r²SCAN", "program": "dft", "known_error": "On magnetic metals in our tests, it missed measured formation enthalpies by 0.08 eV per atom and volumes by 2% on average. Its competing phases and elements may have used any of our builds. Put on one zero, their energies agreed within 0.13 meV per atom in nine of ten, but about one magnetic run in fifty ended in another state."}, "notes": ["A learned potential took the relaxation's first steps, and DFT finished it. No distortion of lower symmetry was looked for, except any that an order of spins or orbitals brings, so the crystal may be unstable against one.", "The hull is built from a list of measured and predicted phases of these elements, in the same method. Most of those were relaxed by a learned potential and then loosely by DFT, which in a few left the potential's cell as it was.", "In our tests the cohesive energies of 22 transition metals missed by 0.4 eV per atom on average, and a compound carries its elements' errors in proportion.", "A label such as S1 counts that element's sites, in the structure's order.", "Our list of phases has no other structure of this formula, so none was compared.", "r²SCAN can give a metal moments that are too large, or that the real one lacks, and can choose the wrong order.", "r²SCAN puts the magnetic metals Cr, Fe and Co too low in energy beside many of their compounds, so this crystal's energy above the hull may be too high."], "caution": "Some of these results are doubtful; see the notes after them.", "structure": {"cell": {"a": 8.702, "b": 3.56, "c": 9.372, "beta": 116.22}, "sites": [["Rb", "2e", 0.2387, 0.25, 0.2554], ["Co", "2e", 0.0856, 0.25, 0.6074], ["Nb", "2e", 0.6984, 0.25, 0.1711], ["S", "2e", 0.1192, 0.25, 0.858], ["S", "2e", 0.5261, 0.25, 0.8624], ["S", "2e", 0.7902, 0.25, 0.4549]], "relaxed_in": "r²SCAN", "before_relaxation": {"source": "a calculated one from the Alexandria database", "space_group": "P2_1/m", "cell": {"a": 8.803, "b": 3.547, "c": 9.375, "beta": 116.3}, "sites": [["Rb", "2e", 0.2372, 0.25, 0.2536], ["Co", "2e", 0.0856, 0.25, 0.6063], ["Nb", "2e", 0.6994, 0.25, 0.169], ["S", "2e", 0.1171, 0.25, 0.8571], ["S", "2e", 0.5237, 0.25, 0.8596], ["S", "2e", 0.798, 0.25, 0.4552]]}}, "values": {"formation_energy_eV_per_atom": -1.143, "energy_above_hull_meV_per_atom": 30, "cohesive_energy_eV_per_atom": 4.6, "band_gap_eV": 0.0, "states_at_fermi_level_per_eV_per_atom": 0.08, "unenhanced_sommerfeld_coefficient_mJ_per_K2_per_mol_of_atoms": 0.19, "density_g_per_cm3": 4.25, "volume_Å3_per_atom": 21.71, "magnetic_order": "antiferromagnetic", "kind_of_order_is_decided_in_this_method": true, "net_moment_μB_per_formula_unit": 0.0, "dimensions_of_bonding": 3, "is_polar": false, "nearest_neighbours_Å": {"Co–S": 2.24, "Nb–S": 2.42, "Rb–S": 3.25}, "neighbours": {"Rb": "7 S at 3.25 to 3.39 Å", "Co": "4 S (1 at 2.24, 2 at 2.29 and 1 at 2.32 Å), 2 Co at 2.61 Å and 2 Nb at 2.75 Å [CoS₄ tetrahedron, angles 102 to 114°]", "Nb": "6 S at 2.42 to 2.61 Å and 2 Co at 2.75 Å [NbS₆ octahedron, angles 80 to 102°]", "S1": "1 Co at 2.24 Å, 2 Nb at 2.48 Å and 3 Rb (2 at 3.33 and 1 at 3.39 Å)", "S2": "3 Nb (2 at 2.56 and 1 at 2.61 Å) and 2 Rb at 3.25 Å", "S3": "3 Co (2 at 2.29 and 1 at 2.32 Å), 1 Nb at 2.42 Å and 2 Rb at 3.35 Å"}, "shortest_distances_of_other_pairs_Å": {"Rb–Rb": 3.56, "Nb–Nb": 3.56, "Rb–Co": 4.0}, "lowest_mixture_of_other_formulas": [{"formula": "RbNb2S4", "space_group": "Pbcm", "share_of_atoms": 0.467, "formation_energy_eV_per_atom": -1.451, "structure_is_by_analogy": true}, {"formula": "Rb3NbS4", "space_group": "Pnma", "share_of_atoms": 0.267, "formation_energy_eV_per_atom": -1.476, "structure_is_from": "the Materials Project"}, {"formula": "CoS", "space_group": "F-43m", "share_of_atoms": 0.2, "formation_energy_eV_per_atom": -0.51, "structure_is_from": "our own calculations"}, {"formula": "Co", "share_of_atoms": 0.067}], "energy_above_that_mixture_meV_per_atom": 30}, "notes_on_the_results": {"notes": ["The states at the Fermi level are averaged over about 0.1 eV. Its bands overlap so little that this average may be what gives it most of them, so they and the Sommerfeld coefficient are only rough.", "Through its 4 S, Co shares edges with 2 Co and 2 Nb, and corners with 2 Co (Co–S–Co 102°) and 1 Nb. Through its 6 S, Nb shares edges with 2 Co and 4 Nb, and a corner with 1 Co. That count leaves out Rb.", "The formation energy is relative to bcc Rb, ferromagnetic fcc Co (lower in r²SCAN than its usual form), bcc Nb and orthorhombic S₈.", "Any gap is under 0.05 eV, as the valence and conduction bands touch or nearly do. They are at most 0.01 eV apart.", "Its bands, in r²SCAN, touch or overlap only slightly, and that functional can close a real gap."]}, "run_times": {"relaxation_and_ground_state": ["The learned potential PET-OMat, first guess at the structure, which DFT may not use (12 atoms): 8 s on 4 vCPUs (Intel Xeon).", "r²SCAN single point (12 atoms, 40 k-points, spin-polarised): 46 s on 4 vCPUs (Intel Xeon).", "r²SCAN single point, 5 runs (12 atoms, spin-polarised, light settings): from 15 s (140 k-points) to 27 s (120 k-points) on 16 vCPUs (Intel Xeon), summing to 2.0 min.", "r²SCAN relaxation, 3 runs (spin-polarised): from 24 s (12 atoms, 168 k-points, 6 steps) to 2.2 min (24 atoms, 240 k-points, 5 steps) on 16 vCPUs, summing to 3.6 min.", "r²SCAN single point (12 atoms, 140 k-points, light settings): 20 s on 4 vCPUs (Intel Xeon).", "r²SCAN single point, 20 runs (spin-polarised): from 8 s (24 atoms, 70 k-points, light settings) to 3.2 min (48 atoms, 120 k-points) on 16 vCPUs, summing to 11 min.", "r²SCAN single point with band energies, 2 runs (24 atoms, 240 k-points, spin-polarised): 85 s (bands at 20 k-points) and 1.8 min (bands at 119 k-points) on 16 vCPUs (Intel Xeon).", "Together these used 5.4 vCPU-hours."]}}